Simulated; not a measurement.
{"formula": "Ni2PdSn", "space_group": "Fm-3m", "property": "plasma frequency and Fermi velocity", "method": {"name": "r²SCAN", "program": "The DFT code and BoltzTraP2 26.3.1", "known_error": "In our tests on 28 metals, its plasma frequencies missed the measured ones by 13% in the median and were mostly too high, most of all in the magnets Fe and FeSn, at 1.7 and 2.6 times the measured."}, "notes": ["BoltzTraP2 interpolated the bands from 120 irreducible k-points. The sums over the Fermi surface are at 300 K, without spin–orbit coupling. The plasma frequency is Drude's, unscreened. All electrons are taken to have one mean free path λ, which isn't calculated. Correlations that make electrons heavier are left out."], "values": {"plasma_frequency_eV": 6.42, "rms_fermi_velocity_1e5_m_per_s": 6.26, "resistivity_times_mean_free_path_1e-16_ohm_m2": 7.49}, "structure": {"cell": {"a": 6.036}, "sites": [["Ni", "8c", 0.25, 0.25, 0.25], ["Pd", "4a", 0, 0, 0], ["Sn", "4b", 0.5, 0.5, 0.5]], "relaxed_in": "r²SCAN", "starting_structure": "a calculated one from the Alexandria database"}, "ground_state": {"method": "r²SCAN", "program": "dft", "energy_above_hull_meV_per_atom": 87, "magnetic_order": "none"}, "notes_on_the_results": {"notes": ["On their own k-mesh, these sums have 0.55 states per eV and atom at the Fermi level."]}, "run_times": {"this_property": ["r²SCAN single point with band energies, 3 runs (4 atoms, 9×9×9 k-mesh): from 6 s (bands at 56 k-points) to 9 s (bands at 320 k-points) on 4 vCPUs (Intel Xeon), summing to 21 s.", "BoltzTraP2, band interpolation and Boltzmann transport, 2 runs (4 atoms, 3 bands): 7 s (56 irreducible k-points) and 7 s (120 irreducible k-points) on 4 vCPUs (AMD EPYC).", "Together these used 2.3 vCPU-minutes."]}}